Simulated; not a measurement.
{"formula": "CsCo2PuCl8", "space_group": "R32", "property": "effective masses", "method": {"name": "r²SCAN+U+rVV10 without spin–orbit coupling or phonons, as the bare bands' conductivity masses, averaged over each edge's carriers at 300 K", "program": "The DFT code and BoltzTraP2 26.3.1"}, "notes": ["A carrier's mass is the harmonic mean over directions.", "The distance to the next band is the least at one k-point, among the states within 0.1 eV of the edge.", "A density-of-states mass is that of one band with both spins which would hold as many carriers.", "The moments are held in their order, which a real crystal may have lost at 300 K. Another order, even of nearly the same energy, can halve or double a heavy mass.", "Values are capped at 50 mₑ. A heavier mass is only rough, and the interpolation's noise can make it far too light.", "These masses can depend strongly on the U, and with the same U two codes differed by a quarter in one of our tests. Real carriers in such a crystal may hop as small polarons, which are left out.", "In reality an actinide's 5f bands are much changed by spin–orbit coupling and by correlation, which are left out, so the figures for any edge that is made of them are only a rough guide.", "Coordinates of k are in the reciprocal axes of the conventional cell.", "The remaining notes are on the crystal's structure and ground state.", "A partly filled 5f shell has several states in r²SCAN, and a calculation can end in one that is up to 0.1 eV per atom above the lowest, with another gap and another ranking of the magnetic orders.", "r²SCAN puts the filled 5f levels of plutonium too high and the empty ones too low, so the real gap may be much wider than r²SCAN's, as it was by 1.5 to 2 eV in our tests of three dioxides.", "The ground state's two gaps alone don't show whether spin–orbit coupling has inverted the bands.", "With spin–orbit coupling a gap in r²SCAN+U+rVV10 is usually too narrow, unless the bands are inverted, so it needn't be nearer the real one than the gap without.", "r²SCAN+U+rVV10 can choose the wrong magnetic order, or give one to a crystal that really has none."], "caution": "Some of these results are doubtful; see the notes after them.", "structure": {"cell": {"a": 6.33, "c": 29.125}, "sites": [["Cs", "3a", 0, 0, 0], ["Co", "6c", 0, 0, 0.2549], ["Pu", "3b", 0, 0, 0.5], ["Cl", "6c", 0, 0, 0.3305], ["Cl", "18f", 0.0044, 0.3301, 0.1063]], "relaxed_in": "r²SCAN+U+rVV10 (U = 2.3 eV on Co)", "starting_structure": "a calculated one from the Alexandria database"}, "values": {"electron_mass_mₑ": "over 50", "electron_masses_by_direction_mₑ": {"in the ab plane": "over 50", "along c": "over 50"}, "electron_density_of_states_mass_mₑ": 25, "effective_density_of_conduction_states_at_300_K_per_cm3": 3.2e+21, "conduction_bottom_at": "zone-boundary point k = (0.5, 0, 0.5)", "distance_to_the_next_conduction_band_of_its_spin_eV": 0.0, "distance_to_the_conduction_bottom_of_the_other_spin_eV": 1.56, "hole_mass_mₑ": "over 50", "hole_masses_by_direction_mₑ": {"in the ab plane": "over 50", "along c": "over 50"}, "hole_density_of_states_mass_mₑ": 19, "effective_density_of_valence_states_at_300_K_per_cm3": 2e+21, "valence_top_at": "near k = (0.34, 0.33, 0.49)", "distance_to_the_next_valence_band_of_its_spin_eV": 0.22, "distance_to_the_valence_top_of_the_other_spin_eV": 1.12}, "ground_state": {"method": "r²SCAN+U+rVV10", "program": "dft", "energy_above_hull_meV_per_atom": 98, "magnetic_order": "ferrimagnetic", "kind_of_order_is_decided_in_this_method": false}, "notes_on_the_results": {"notes": ["Spin–orbit coupling, which is left out, takes much of r²SCAN+U+rVV10's gap, so the real masses may be far from these, and even several times lighter.", "Electrons, whose edge lies at the zone-boundary point k = (0.5, 0, 0.5): 230 mₑ in the ab plane and 1600 along c, with a harmonic mean of 330. Their density-of-states mass, that of one band with both spins which would hold as many carriers as all their valleys do, is 25.5 mₑ. At the edge's own wavevector, the next band of its spin lies 0.03 eV higher. Among the states within 0.1 eV of the edge, that vertical distance falls to zero. The other spin's edge lies about 1.56 eV higher.", "The valence band comes within 0.02 eV of its top at the zone-boundary point k = (0.5, 0, 0.5) too.", "Holes, whose edge lies at a point near k = (0.34, 0.33, 0.49): 150 mₑ in the ab plane and 34000 along c, with a harmonic mean of 220. Their band comes within 0.02 eV of that edge at the zone-boundary point k = (0.5, 0, 0.5), where the gap counts as direct. Their density-of-states mass, that of one band with both spins which would hold as many carriers as all their valleys do, is 18.5 mₑ. At the edge's own wavevector, the next band of its spin lies 0.22 eV lower. Among the states within 0.1 eV of the edge, that vertical distance is no smaller. The other spin's edge lies about 1.12 eV lower.", "HSE06 puts a band edge in another valley, so the masses may differ from these.", "The gap of these bands, 0.79 eV, is well under HSE06's, 3.34, so their edges may be other states than the real ones, or have other shapes.", "The remaining notes are on the crystal's structure and ground state.", "The crystal's relaxation moved far from the starting structure.", "The ground state's moments on plutonium are the spins alone, without the orbital moments that spin–orbit coupling brings. The real moments on plutonium, and their order, may be quite different, or they may vanish.", "The magnetic order is undecided, since the lowest states are too close to rank with confidence."], "on_the_method": {"known_error": "We have no test on magnets or on bands as narrow as its electrons' and holes', whose masses depend strongly on the functional and the U, and whose real carriers often hop as small polarons."}}, "run_times": {"this_property": ["r²SCAN+U+rVV10 single point with band energies, 5 runs (12 atoms, 196 k-points, spin-polarised): from 50 s (bands at 28 k-points) to 4.2 min (bands at 320 k-points) on 16 vCPUs (Intel Xeon), summing to 11 min.", "BoltzTraP2, band interpolation and Boltzmann transport (12 atoms, 4 bands, 28 irreducible k-points): 4 s on 4 vCPUs (Intel Xeon).", "Together these used 2.9 vCPU-hours."]}}